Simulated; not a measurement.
{"formula": "SrIn4Se7", "space_group": "Pmn2_1", "property": "electric field gradients and quadrupole couplings", "method": {"name": "r²SCAN+rVV10", "program": "dft", "known_error": "In our tests on 74 crystals, 83 quadrupole couplings of various elements lay typically 10% from the measured ones, and within 25% four times in five, though small ones can be far off."}, "notes": ["The gradients are for atoms at rest. Vzz is the tensor's principal value of largest size. A coupling is the size of eQVzz/h, for the isotope's tabulated quadrupole moment Q (Stone, IAEA, INDC(NDS)-0833, 2021). A site's number counts its element's sites in the structure's order.", "Spin–orbit coupling is left out, which can move the gradients at and beside In. In our tests it moved some heavy elements' by next to nothing, and Bi's in Bi₂Se₃ by over half.", "The remaining notes are on the crystal's structure and ground state.", "The gap in r²SCAN+rVV10 is typically 20 to 30% too narrow, by our tests."], "structure": {"cell": {"a": 16.389, "b": 6.832, "c": 6.509}, "sites": [["Sr", "2a", 0, 0.0889, 0], ["In", "4b", 0.1202, 0.65, 0.2747], ["In", "4b", 0.2501, 0.1706, 0.2809], ["Se", "2a", 0, 0.854, 0.4141], ["Se", "4b", 0.1072, 0.2887, 0.3776], ["Se", "4b", 0.1082, 0.7083, 0.8816], ["Se", "4b", 0.2368, 0.2042, 0.8764]], "relaxed_in": "r²SCAN+rVV10", "starting_structure": "a guess, made by putting other elements into a known structure and scaling its cell"}, "values": {"sites": {"Sr": {"Vzz_1e21_V_per_m2": -4.02, "asymmetry": 0.37, "isotope": "87Sr", "quadrupole_coupling_size_MHz": 29.6, "highest_NQR_line_MHz": 4.88}, "In1": {"Vzz_1e21_V_per_m2": 5.84, "asymmetry": 0.7, "Vzz_axis": "at 72° to its shortest bond (to Se)", "isotope": "115In", "quadrupole_coupling_size_MHz": 109, "highest_NQR_line_MHz": 17.4}, "In2": {"Vzz_1e21_V_per_m2": -11.1, "asymmetry": 0.08, "Vzz_axis": "at 24° to its shortest bond (to Se)", "isotope": "115In", "quadrupole_coupling_size_MHz": 208, "highest_NQR_line_MHz": 34.7}, "Se1": {"Vzz_1e21_V_per_m2": -25.3, "asymmetry": 0.44}, "Se2": {"Vzz_1e21_V_per_m2": -25.5, "asymmetry": 0.28}, "Se3": {"Vzz_1e21_V_per_m2": -23.0, "asymmetry": 0.6}, "Se4": {"Vzz_1e21_V_per_m2": -9.35, "asymmetry": 0.32}}}, "ground_state": {"method": "r²SCAN+rVV10", "program": "dft", "energy_above_hull_meV_per_atom": 67, "magnetic_order": "none"}, "notes_on_the_results": {"notes": ["By Löwdin's projections, In1's p orbital along the axis of Vzz holds 0.51 electrons, and the two across it 0.55 each on average; In2's p orbital along the axis of Vzz holds 0.57 electrons, and the two across it 0.50 each on average. These counts move charge from anions to cations, so they compare only between sites with like neighbours, and to about 0.03 electron. In our tests an imbalance of under 0.2 electron followed the gradient poorly."]}, "run_times": {"this_property": ["r²SCAN+rVV10 single point with electric field gradients (24 atoms, 60 k-points): 35 s on 16 vCPUs (AMD EPYC).", "r²SCAN+rVV10 single point (24 atoms, 60 k-points): 55 s on 16 vCPUs (AMD EPYC).", "Together these used 24 vCPU-minutes."]}}